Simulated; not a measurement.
{"formula": "TaVRu", "space_group": "P4/nmm", "property": "electric field gradients and quadrupole couplings", "method": {"name": "r²SCAN", "program": "dft", "known_error": "In our tests on 74 crystals, none a known magnet or with a U, 83 quadrupole couplings lay typically 10% from the measured ones, but small ones can be far off, and in four salts with nearly degenerate d orbitals Fe's Mössbauer splittings were mostly 1.6 to 3 times too large."}, "notes": ["The gradients are for atoms at rest. Vzz is the tensor's principal value of largest size. A coupling is the size of eQVzz/h, for the isotope's tabulated quadrupole moment Q (Stone, IAEA, INDC(NDS)-0833, 2021).", "Spin–orbit coupling is left out, which can move the gradients at and beside Ta. In our tests it moved some heavy elements' by next to nothing, and Bi's in Bi₂Se₃ by over half.", "The gradients are those of the magnetic state, whose order, uneven filling of the orbitals or slight distortion can give a site a gradient or an asymmetry that the structure's symmetry forbids. Where it makes a site's atoms differ, the largest is given. An NQR line leaves out the hyperfine field of that order, which would split it."], "caution": "Some of these results are doubtful; see the notes after them.", "values": {"sites": {"Ta": {"Vzz_1e21_V_per_m2": 8.99, "asymmetry": 0.0, "isotope": "181Ta", "quadrupole_coupling_size_MHz": 689, "highest_NQR_line_MHz": 148}, "V": {"Vzz_1e21_V_per_m2": 0.13, "asymmetry": 0.0, "Vzz_axis": "along c", "isotope": "51V", "quadrupole_coupling_size_MHz": 0.158, "highest_NQR_line_MHz": 0.034}, "Ru": {"Vzz_1e21_V_per_m2": -1.79, "asymmetry": 0.0, "isotope": "101Ru", "quadrupole_coupling_size_MHz": 19.9, "highest_NQR_line_MHz": 5.97}}}, "structure": {"origin_choice": 2, "cell": {"a": 3.074, "c": 9.482}, "sites": [["Ta", "2c", 0.25, 0.25, 0.0971], ["V", "2c", 0.25, 0.25, 0.428], ["Ru", "2c", 0.25, 0.25, 0.736]], "relaxed_in": "r²SCAN", "starting_structure": "a calculated one from the Alexandria database"}, "ground_state": {"method": "r²SCAN", "program": "dft", "energy_above_hull_meV_per_atom": 56, "magnetic_order": "ferromagnetic", "kind_of_order_is_decided_in_this_method": false}, "notes_on_the_results": {"notes": ["By Löwdin's projections, V's d orbitals hold 3.89 electrons, and dxy + dx²−y² − (dxz + dyz)/2 − dz² is −0.01, with z along the axis of Vzz. These counts move charge from anions to cations, so they compare only between sites with like neighbours, and to about 0.03 electron. A positive imbalance makes Vzz more positive, but uneven p orbitals, which aren't counted, often outweigh it.", "At Ta and Ru, a coarser mesh of k-points may change the gradient by up to a quarter, or by 0.04 × 10²¹ V/m² where it is small.", "The remaining notes are on the crystal's structure and ground state.", "The magnetic order is undecided, since the lowest states are too close to rank with confidence. DFT often gives a metal weak moments that the real one lacks, so this one's may not be real."]}, "run_times": {"this_property": ["r²SCAN single point with electric field gradients, 2 runs (6 atoms, spin-polarised): 37 s (2,048 k-points) and 48 s (4,332 k-points) on 16 vCPUs (Intel Xeon).", "r²SCAN single point (6 atoms, 1,024 k-points, spin-polarised): 97 s on 4 vCPUs (Intel Xeon).", "Together these used 29 vCPU-minutes."]}}